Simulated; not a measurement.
{"formula": "La2CoGaSn", "space_group": "P4/mmm", "property": "magnetic ground state among collinear orders", "method": {"name": "r²SCAN", "program": "dft", "known_error": "On metals of V to Ni other than oxides and halides in our tests, it told rightly whether a magnet has a net moment or is an antiferromagnet in 82 of 96, made strong magnets' net moments 14% too large on average, and gave moments to 13 of 22 that have no magnetic order. Its competing phases and elements may have used any of our builds. Put on one zero, their energies agreed within 0.13 meV per atom in nine of ten, but about one magnetic run in fifty ended in another state."}, "notes": ["The values leave out spin–orbit coupling.", "r²SCAN puts the magnetic metals Cr, Fe and Co too low in energy beside many of their compounds, so one that has been made can seem unstable, most of all where that element is among its competing phases."], "values": {"magnetic_order": "none", "kind_of_order_is_decided_in_this_method": true, "net_moment_μB_per_formula_unit": 0.0}, "structure": {"cell": {"a": 5.244, "c": 4.643}, "sites": [["La", "2e", 0, 0.5, 0.5], ["Co", "1b", 0, 0, 0.5], ["Ga", "1a", 0, 0, 0], ["Sn", "1c", 0.5, 0.5, 0]], "relaxed_in": "r²SCAN", "starting_structure": "a calculated one from the Alexandria database"}, "ground_state": {"method": "r²SCAN", "program": "dft", "energy_above_hull_meV_per_atom": 162}, "notes_on_the_results": {"notes": ["No lower state came from starting with parallel or opposed spins."]}}